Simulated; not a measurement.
{"formula": "K3Mg2Br7", "space_group": "Cmmm", "property": "effective masses", "method": {"name": "r²SCAN+rVV10 without spin–orbit coupling or phonons, as the bare bands' conductivity masses, averaged over each edge's carriers at 300 K", "program": "The DFT code and BoltzTraP2 26.3.1", "known_error": "In our tests against HSE06 with spin–orbit coupling, r²SCAN's mean masses were 8% off for the electrons of 12 semiconductors and 13% off for the holes of nine, which were mostly too light."}, "notes": ["A carrier's mass is the harmonic mean over directions.", "The distance to the next band is the least at one k-point, among the states within 0.1 eV of the edge.", "Coordinates of k are in the reciprocal axes of the conventional cell.", "The remaining notes are on the crystal's structure and ground state.", "The gap of a halide in r²SCAN+rVV10 is typically 25 to 35% too narrow, by our tests."], "caution": "The crystal's structure or ground state is in some doubt; see the notes after the results.", "structure": {"cell": {"a": 5.323, "b": 26.517, "c": 5.165}, "sites": [["K", "2a", 0, 0, 0], ["K", "4i", 0, 0.1816, 0], ["Mg", "4j", 0, 0.3977, 0.5], ["Br", "2c", 0.5, 0, 0.5], ["Br", "4i", 0, 0.4025, 0], ["Br", "4j", 0, 0.0964, 0.5], ["Br", "4j", 0, 0.3002, 0.5]], "relaxed_in": "r²SCAN+rVV10", "starting_structure": "a calculated one from the Alexandria database"}, "values": {"electron_mass_mₑ": 0.4, "electron_masses_by_direction_mₑ": {"along a": 0.33, "along c": 0.33, "along b": 0.67}, "electron_density_of_states_mass_mₑ": 0.4, "effective_density_of_conduction_states_at_300_K_per_cm3": 6.3e+18, "conduction_bottom_at": "Γ", "distance_to_the_next_conduction_band_eV": 0.46, "hole_mass_mₑ": 2.0, "hole_masses_by_direction_mₑ": {"along a": 1.3, "along b": 1.4, "along c": 27}, "hole_density_of_states_mass_mₑ": 6.1, "effective_density_of_valence_states_at_300_K_per_cm3": 3.8e+20, "valence_top_at": "near k = (0.42, 0, 0.36)", "distance_to_the_next_valence_band_eV": 0.03}, "ground_state": {"method": "r²SCAN+rVV10", "program": "dft", "energy_above_hull_meV_per_atom": 68, "magnetic_order": "none"}, "notes_on_the_results": {"notes": ["The remaining notes are on the crystal's structure and ground state.", "The crystal's strongest bonds, judged by their lengths, formed layers before its relaxation, and now form a three-dimensional network."]}, "run_times": {"this_property": ["r²SCAN+rVV10 single point with band energies, 6 runs (12 atoms, 36 k-points): from 3 s (bands at 37 k-points) to 20 s (bands at 256 k-points) on 16 vCPUs, summing to 70 s.", "r²SCAN+rVV10 single point with band energies (12 atoms, 36 k-points, bands at 1 k-point): 10 s on 4 vCPUs (Intel Xeon).", "BoltzTraP2, band interpolation and Boltzmann transport (12 atoms, 6 bands, 563 irreducible k-points): 11 s on 4 vCPUs (Intel Xeon).", "Together these used 20 vCPU-minutes."]}}